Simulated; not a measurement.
{"material": "amorphous SiO₂/largely crystalline HfO₂ with an oxide layer of 75% Nb and 25% Sn", "family": "dipole layers between amorphous silica and largely crystalline hafnia", "design": {"dopant": "Nb", "codopant": "Sn", "share": 25}, "added_cations_1e14_per_cm2": {"Nb": 5.44, "Sn": 1.81}, "method": "Learned potentials made this structure. NEP89 quenched the two films, and PET-MAD relaxed them, and then, with every mass set to 25 u, melted the middle of the stack at 5000 K, held it at 3200 K for 4.5 ps, cooled it to 1400 K in 9 ps and then to 100 K, and relaxed it. r²SCAN at 500 eV (PAW, Γ point, dipole correction) then relaxed it for up to 12 steps, towards 0.12 eV/Å. Atoms tagged 0 stayed where the potentials put them, and those tagged 2 moved as one body. The undoped stacks' and crystalline oxides' values were calculated beforehand in the DFT code, with the same PAW files. A threshold shift is the vacuum step of a blank, which is the same stack with a layer of HfO₂, less this stack's.", "check_against_measurements": "This method missed its check: for six elements, differences between mean shifts were 0.32 V off, where 0.25 was allowed and predicting no change gives 0.44. That supports a large change's direction, and not its size. The other quantities are unchecked. No measured shift was compared for Nb. No measured shift was compared for Sn.", "limits": "There is no silicon channel, gate metal or fixed charge, and the layer was put at the interface by hand. The potentials have no explicit long-range electrostatics. PET-MAD's energies favour large dipoles more than r²SCAN's do, so it probably exaggerates differences between layers. The slab's free faces can set its gap. The melt's height is fixed by an assumed volume for each oxide, which the added thickness mostly repeats.", "note": "This is one small glass. Its step scatters from glass to glass by 0.6 to 1.2 V, depending on the layer, so only the mean of many is a prediction. A state's shares are as the DFT code divides it among the atoms, and another division would give other shares.", "zero_of_the_shifts": "The blank only adds HfO₂ to HfO₂, which should shift nothing, yet its vacuum step lies 0.26 ± 0.05 V from that of the stack with no layer, for an unknown cause. So the zero of these shifts is unsure by about that much, and those from the blank were mostly more negative than the measured ones. This layer's mean shift is negative from the blank and positive from the stack with no layer, so the calculation doesn't show which way it moves a threshold.", "threshold_shift_of_all_cells_V": {"mean": -0.261, "standard_error": 0.077, "cells": 123, "mean_from_the_stack_with_no_layer": 0.012}, "r2SCAN": {"vacuum_step_hafnia_less_silica_eV": -0.052, "slab_gap_eV": 1.964, "highest_filled_state_shares": {"O": 0.96, "Si": 0.0, "Hf": 0.04, "Sn": 0.0, "Nb": 0.0}, "lowest_empty_state_shares": {"O": 0.54, "Si": 0.05, "Hf": 0.01, "Sn": 0.36, "Nb": 0.05}, "threshold_shift_V": -0.716, "largest_force_left_eV_per_angstrom": 0.248, "dopants": {"Nb": {"effective_coordination_number": 4.98, "oxygen_bond_angstrom": 1.935, "share_of_its_oxygens_on_Si": 0.11, "share_of_its_oxygens_on_Hf": 0.63}, "Sn": {"effective_coordination_number": 4.57, "oxygen_bond_angstrom": 2.012, "share_of_its_oxygens_on_Si": 0.5, "share_of_its_oxygens_on_Hf": 0.3}}, "Si_O_Si_bridges": 44, "oxygens_on_one_Si": 8, "O_O_bonds": 0}, "structure_from_the_learned_potentials": {"cell_angstrom": [10.5, 10.5, 30.0], "elements": "O Si Si O O Si Si O O Si O O O O O O Si Si O O O O O Si O O O O O Si O O Si Si Si O O O O O Si O Si O O Si O Si O O O O O O Si Si Si O Si O Si O O O O O Si Si Si O O O O O Hf O O O O O Hf O Hf O Hf O O O O Hf O O O O O Hf O Hf Hf O Hf O O Hf Hf O O O O Hf O O Hf O O Hf Hf O Hf Hf O Hf Hf O O O Hf O O O O Hf O Hf O O Hf Hf O O O O O O O O Sn O Nb O Sn O O O O O O Nb O O O O Nb Nb O Nb O O Nb O O", "tags": "100010010110110111110011000011111010011100101100100110011100101100100111222212212121221211222221122221211212112212211212111111212112211222111111111111111111111111111111111", "positions_angstrom": [[0.634, 3.547, 10.704], [0.858, 0.258, 6.724], [0.683, 7.931, 6.376], [0.767, 7.976, 8.007], [6.923, 2.384, 13.452], [5.648, 7.048, 6.631], [1.409, 3.101, 6.789], [2.705, 5.23, 13.576], [6.904, 7.275, 5.579], [4.635, 2.947, 9.975], [0.198, 9.241, 12.248], [8.52, 2.298, 8.252], [5.349, 3.084, 11.441], [5.87, 0.554, 11.864], [2.857, 6.079, 8.096], [1.102, 1.106, 10.759], [2.032, 5.937, 12.296], [6.498, 2.044, 11.928], [9.185, 7.354, 11.306], [1.935, 8.824, 10.275], [10.346, 3.455, 6.531], [1.143, 9.414, 5.842], [5.837, 5.87, 15.723], [9.469, 8.944, 11.25], [4.306, 6.373, 5.975], [8.108, 4.556, 7.03], [7.948, 8.412, 7.663], [8.141, 2.042, 5.779], [8.12, 9.72, 11.67], [7.239, 2.41, 9.284], [8.828, 4.655, 11.332], [2.546, 5.501, 10.799], [5.455, 7.008, 11.46], [8.178, 8.204, 6.043], [6.558, 9.734, 11.259], [1.36, 10.481, 8.247], [1.685, 6.778, 5.848], [3.173, 2.329, 10.284], [6.447, 9.567, 9.645], [2.223, 7.521, 12.474], [8.206, 0.493, 6.332], [6.148, 6.028, 7.779], [5.977, 2.91, 14.714], [6.993, 0.261, 7.427], [5.507, 9.391, 16.025], [1.778, 8.956, 11.914], [1.627, 2.932, 8.376], [8.802, 3.104, 6.855], [9.917, 9.365, 9.746], [5.395, 8.51, 7.36], [6.852, 3.969, 9.281], [7.692, 2.003, 10.792], [4.548, 6.885, 10.114], [9.749, 0.4, 6.846], [2.838, 5.842, 6.502], [1.546, 2.431, 9.947], [8.36, 6.09, 10.787], [6.817, 6.231, 11.169], [6.639, 9.308, 8.096], [1.596, 1.596, 6.156], [10.245, 4.153, 11.928], [2.412, 4.269, 6.216], [5.705, 8.537, 11.853], [5.641, 1.928, 9.123], [9.667, 7.594, 5.853], [8.064, 9.692, 5.338], [3.538, 5.737, 9.549], [0.899, 9.18, 9.098], [7.376, 5.182, 8.348], [8.445, 6.058, 9.161], [9.972, 3.203, 13.216], [4.321, 4.352, 9.258], [4.641, 6.387, 22.851], [4.31, 8.136, 24.662], [3.162, 9.887, 24.236], [7.119, 4.637, 24.616], [8.572, 0.643, 19.733], [9.564, 8.14, 24.659], [7.162, 9.89, 22.656], [4.976, 1.82, 15.374], [0.498, 1.137, 23.13], [0.799, 4.55, 21.073], [5.755, 4.636, 23.138], [5.743, 8.237, 20.934], [3.165, 2.886, 24.234], [1.867, 4.642, 24.612], [9.203, 9.612, 16.623], [7.168, 6.381, 22.654], [8.194, 3.72, 18.395], [6.902, 9.869, 20.378], [4.638, 2.887, 22.843], [4.636, 9.89, 22.852], [9.889, 6.39, 22.846], [1.866, 1.137, 24.602], [9.563, 4.642, 24.662], [10.143, 9.851, 20.486], [7.086, 9.161, 18.502], [8.418, 6.387, 24.239], [5.753, 1.139, 23.141], [9.561, 1.133, 24.658], [8.416, 2.888, 24.244], [8.519, 8.633, 20.647], [1.913, 2.891, 22.65], [1.388, 2.816, 20.336], [9.177, 3.698, 15.012], [7.168, 2.888, 22.658], [6.138, 1.878, 18.503], [9.889, 2.891, 22.854], [7.915, 8.295, 14.701], [6.808, 5.249, 17.298], [9.882, 9.887, 22.841], [7.122, 8.137, 24.608], [10.094, 4.688, 18.024], [1.913, 9.884, 22.649], [1.917, 6.387, 22.65], [8.308, 1.77, 18.039], [5.328, 6.461, 20.111], [4.307, 1.142, 24.662], [0.601, 8.813, 16.875], [3.165, 6.386, 24.237], [2.31, 8.047, 17.606], [5.27, 2.831, 20.113], [1.426, 6.373, 20.444], [3.999, 10.095, 17.899], [3.317, 2.847, 19.822], [4.883, 6.421, 12.832], [0.503, 4.641, 23.135], [1.655, 4.966, 18.65], [1.869, 8.139, 24.606], [3.279, 5.163, 16.255], [0.739, 8.178, 21.047], [8.416, 9.886, 24.238], [7.119, 1.141, 24.617], [8.691, 7.549, 18.831], [3.35, 6.354, 20.13], [4.309, 4.633, 24.657], [0.502, 8.141, 23.131], [5.751, 8.138, 23.138], [9.058, 5.573, 14.15], [5.803, 1.071, 20.977], [5.638, 4.602, 20.969], [8.722, 5.165, 16.515], [9.485, 1.971, 16.325], [10.32, 8.983, 18.778], [4.976, 7.071, 18.114], [0.218, 7.936, 15.048], [5.236, 0.784, 16.988], [1.387, 1.535, 14.694], [4.067, 8.264, 17.043], [7.685, 7.296, 16.954], [2.212, 1.502, 12.613], [10.114, 6.965, 17.239], [2.736, 2.609, 17.156], [1.16, 0.267, 17.132], [5.098, 4.33, 18.341], [3.782, 7.551, 15.331], [0.402, 3.988, 16.174], [7.432, 9.176, 16.339], [7.129, 3.452, 15.742], [9.962, 6.109, 19.538], [0.149, 2.761, 18.721], [0.494, 5.517, 12.343], [1.006, 1.941, 16.38], [4.32, 5.812, 14.506], [7.235, 0.659, 16.641], [9.167, 6.965, 15.349], [0.631, 1.088, 20.975], [2.683, 10.068, 12.62], [3.221, 4.29, 17.777], [7.171, 6.18, 19.158], [4.981, 4.024, 14.172]]}, "structure_after_r2SCAN": {"cell_angstrom": [10.5, 10.5, 30.0], "elements": "O Si Si O O Si Si O O Si O O O O O O Si Si O O O O O Si O O O O O Si O O Si Si Si O O O O O Si O Si O O Si O Si O O O O O O Si Si Si O Si O Si O O O O O Si Si Si O O O O O Hf O O O O O Hf O Hf O Hf O O O O Hf O O O O O Hf O Hf Hf O Hf O O Hf Hf O O O O Hf O O Hf O O Hf Hf O Hf Hf O Hf Hf O O O Hf O O O O Hf O Hf O O Hf Hf O O O O O O O O Sn O Nb O Sn O O O O O O Nb O O O O Nb Nb O Nb O O Nb O O", "tags": "100010010110110111110011000011111010011100101100100110011100101100100111222212212121221211222221122221211212112212211212111111212112211222111111111111111111111111111111111", "positions_angstrom": [[0.824, 3.562, 10.725], [0.858, 0.258, 6.724], [0.683, 7.931, 6.376], [0.767, 7.976, 8.007], [7.034, 2.159, 13.389], [5.648, 7.048, 6.631], [1.409, 3.101, 6.789], [2.793, 5.012, 13.427], [6.904, 7.275, 5.579], [4.596, 2.823, 9.989], [0.182, 9.397, 12.236], [8.52, 2.298, 8.252], [5.367, 2.968, 11.426], [5.871, 0.429, 11.836], [2.857, 6.079, 8.096], [0.881, 1.095, 10.606], [2.027, 5.857, 12.308], [6.509, 1.907, 11.868], [9.486, 7.244, 11.257], [1.911, 8.75, 10.28], [10.346, 3.455, 6.531], [1.143, 9.414, 5.842], [5.97, 5.374, 15.558], [9.464, 8.859, 11.219], [4.306, 6.373, 5.975], [8.108, 4.556, 7.03], [7.948, 8.412, 7.663], [8.141, 2.042, 5.779], [8.063, 9.475, 11.697], [7.226, 2.404, 9.257], [8.94, 4.547, 11.248], [2.457, 5.616, 10.749], [5.546, 6.844, 11.494], [8.178, 8.204, 6.043], [6.491, 9.57, 11.27], [1.36, 10.481, 8.247], [1.685, 6.778, 5.848], [3.169, 2.12, 10.292], [6.442, 9.474, 9.657], [2.138, 7.468, 12.56], [8.206, 0.493, 6.332], [6.148, 6.028, 7.779], [5.945, 2.432, 14.65], [6.993, 0.261, 7.427], [5.616, 8.801, 15.885], [1.813, 8.878, 11.902], [1.627, 2.932, 8.376], [8.802, 3.104, 6.855], [9.911, 9.367, 9.754], [5.395, 8.51, 7.36], [6.852, 3.969, 9.281], [7.699, 1.915, 10.739], [4.671, 6.686, 10.131], [9.749, 0.4, 6.846], [2.838, 5.842, 6.502], [1.606, 2.407, 9.916], [8.529, 6.031, 10.762], [7.041, 6.346, 11.221], [6.639, 9.308, 8.096], [1.596, 1.596, 6.156], [10.317, 4.026, 11.911], [2.412, 4.269, 6.216], [5.58, 8.413, 11.873], [5.642, 1.9, 9.086], [9.667, 7.594, 5.853], [8.064, 9.692, 5.338], [3.529, 5.68, 9.544], [0.899, 9.18, 9.098], [7.376, 5.182, 8.348], [8.495, 6.026, 9.141], [10.163, 2.681, 12.908], [4.205, 4.228, 9.303], [4.767, 5.609, 22.6], [4.437, 7.359, 24.411], [3.289, 9.109, 23.985], [7.246, 3.859, 24.364], [8.677, -0.071, 19.58], [9.69, 7.362, 24.408], [7.289, 9.113, 22.405], [5.068, 1.189, 15.173], [0.625, 0.36, 22.878], [0.876, 3.764, 20.811], [5.882, 3.859, 22.886], [5.836, 7.49, 20.691], [3.292, 2.109, 23.982], [1.994, 3.865, 24.361], [9.324, 8.976, 16.268], [7.295, 5.603, 22.403], [8.37, 3.033, 18.277], [7.011, 9.125, 20.193], [4.765, 2.109, 22.592], [4.763, 9.112, 22.6], [10.016, 5.613, 22.595], [1.992, 0.36, 24.351], [9.689, 3.865, 24.411], [10.286, 9.1, 20.277], [7.244, 8.496, 18.269], [8.545, 5.61, 23.988], [5.88, 0.362, 22.89], [9.687, 0.355, 24.406], [8.543, 2.11, 23.993], [8.648, 7.902, 20.435], [2.039, 2.113, 22.398], [1.534, 2.046, 20.138], [9.142, 3.028, 14.922], [7.295, 2.11, 22.407], [6.282, 1.253, 18.322], [10.015, 2.114, 22.603], [7.946, 7.544, 14.53], [6.861, 4.62, 17.131], [10.009, 9.11, 22.59], [7.248, 7.359, 24.357], [10.158, 4.01, 17.839], [2.039, 9.107, 22.398], [2.044, 5.609, 22.398], [8.423, 1.089, 17.925], [5.459, 5.688, 19.924], [4.434, 0.364, 24.411], [0.668, 8.123, 16.63], [3.291, 5.608, 23.986], [2.379, 7.483, 17.517], [5.393, 2.086, 19.964], [1.532, 5.585, 20.209], [4.143, 9.567, 17.798], [3.446, 2.178, 19.61], [5.052, 6.078, 12.795], [0.63, 3.864, 22.884], [1.628, 4.285, 18.436], [1.996, 7.362, 24.355], [3.428, 4.695, 16.24], [0.876, 7.41, 20.754], [8.543, 9.109, 23.987], [7.246, 0.364, 24.366], [8.815, 6.846, 18.669], [3.47, 5.301, 19.679], [4.436, 3.855, 24.406], [0.629, 7.363, 22.88], [5.878, 7.361, 22.886], [9.014, 4.811, 13.958], [5.891, 0.29, 20.738], [5.789, 3.846, 20.763], [8.765, 4.483, 16.341], [9.542, 1.335, 16.165], [10.368, 8.366, 18.491], [5.082, 6.527, 17.996], [0.26, 7.215, 14.81], [5.4, 0.18, 16.797], [1.304, 1.22, 14.473], [4.138, 7.743, 16.997], [7.837, 6.633, 16.784], [1.04, 0.993, 12.573], [10.225, 6.261, 17.025], [2.779, 2.148, 16.99], [1.316, -0.386, 16.687], [5.262, 3.722, 18.201], [3.834, 7.07, 15.244], [0.397, 3.376, 15.942], [7.537, 8.517, 16.191], [7.076, 2.862, 15.747], [10.057, 5.415, 19.356], [0.354, 1.971, 18.376], [0.511, 5.357, 12.477], [1.089, 1.394, 16.347], [4.417, 5.391, 14.446], [7.374, 0.026, 16.462], [9.206, 6.254, 15.166], [0.766, 0.332, 20.711], [2.545, 10.162, 12.505], [3.349, 3.814, 17.759], [7.272, 5.505, 18.976], [4.899, 3.512, 14.142]]}, "run_times": ["melt and quench of 2 cells with the learned potential PET-MAD, 64 runs (171 atoms): 3,361 to 6,929 s each on 4 vCPUs (AMD EPYC, Intel Xeon).", "r²SCAN relaxation, 128 runs (171 atoms): 155 to 892 s each on 16 vCPUs (AMD EPYC, Intel Xeon).", "HSE06 single point, 4 runs (171 atoms): 633 to 824 s each on 16 vCPUs (AMD EPYC, Intel Xeon)."]}